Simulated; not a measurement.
{"formula": "Sc2Te3", "space_group": "C2/m", "property": "Seebeck coefficient against doping and temperature", "of": {"carriers": "holes"}, "method": {"name": "Boltzmann equation at a constant relaxation time, on HSE06's bands with spin–orbit coupling, as our own script fitted them to its levels and r²SCAN's", "program": "The DFT code and BoltzTraP2 26.3.1", "known_error": "In our tests on five undoped semimetals at 300 K, it had the wrong sign in two, and missed the measured coefficients by 8 to 79 μV/K, while it gave another, Fe₂VAl, a false gap of about 1 eV. In later tests with the DFT code on ScAs and WSi₂, whose bands overlap by over 1 eV, it had the right signs, and missed their small coefficients by up to 7 μV/K. In our tests on 16 doped crystals with gaps under 1 eV in r²SCAN, it missed 66 measured coefficients by 20 μV/K in the median, and nine in ten by under 70."}, "notes": ["BoltzTraP2 interpolated the bands from 344 k-points that symmetry leaves distinct, and misses further points near the edges by about 3 meV.", "The undoped values hang on the gap, and the coefficient above all on the assumption that electrons and holes have the same relaxation time.", "Each mass is that of one parabolic band with as many holes and the same conductivity or Seebeck coefficient. Those are of the holes alone, and count the undoped crystal's own among them.", "The values without an axis are for grains of all orientations side by side. In so low a symmetry the axes are the conductivity's principal ones, which are found anew at each doping and temperature.", "While one sign of carrier conducts, the coefficient depends on how the relaxation time changes with energy, and not on its length. The second set of values has scattering in proportion to the density of states, which in doped crystals missed measurements by more, nearly always falling short, and sometimes had the wrong sign.", "The highest power factor is sought among the dopings of 10¹⁷ to 10²¹ per cm³ that give the coefficient the carriers' own sign, and leave the Fermi level within 0.5 eV of the gap.", "Doping only moves the Fermi level in the static crystal's bands, which is crude at 10²¹ per cm³. Phonon drag and polarons are left out, and whether the crystal can be so doped or so heated isn't calculated.", "The remaining notes are on the crystal's structure and ground state.", "With spin–orbit coupling a gap in r²SCAN+rVV10 is usually too narrow, so it needn't be nearer the real one than the gap without."], "caution": "Some of these results are doubtful; see the notes after them.", "values": {"net_doping_per_cm3": [1e+18, 1e+19, 1e+20, 1e+21], "seebeck_coefficient_microvolt_per_K": {"300 K": [343, 175, 54, null], "600 K": [55, 212, 102, null], "900 K": [9, 86, 138, null]}, "seebeck_coefficient_with_scattering_by_density_of_states_microvolt_per_K": {"300 K": [267, 117, 26, null], "600 K": [198, 182, 56, null], "900 K": [142, 153, 83, null]}, "seebeck_coefficient_by_axis_microvolt_per_K": {"best conducting": {"300 K": [338, 171, 54, null], "600 K": [59, 213, 103, null], "900 K": [7, 88, 139, null]}, "second": {"300 K": [340, 174, 54, null], "600 K": [59, 212, 103, null], "900 K": [19, 94, 139, null]}, "third": {"300 K": [355, 182, 53, null], "600 K": [46, 210, 101, null], "900 K": [0, 76, 134, null]}}, "conductivity_over_relaxation_time_1e18_per_ohm_m_s": {"300 K": [0.12, 1.1, 9.5, null], "600 K": [0.58, 1.2, 9.1, null], "900 K": [2.1, 2.3, 8.7, null]}, "conductivity_over_relaxation_time_by_axis_1e18_per_ohm_m_s": {"best conducting": {"300 K": [0.13, 1.2, 10, null], "600 K": [0.61, 1.2, 9.7, null], "900 K": [2.2, 2.5, 9.3, null]}, "second": {"300 K": [0.12, 1.1, 9.9, null], "600 K": [0.6, 1.2, 9.5, null], "900 K": [2.2, 2.4, 9.1, null]}, "third": {"300 K": [0.094, 0.95, 8.5, null], "600 K": [0.53, 1.0, 8.1, null], "900 K": [1.9, 2.1, 7.7, null]}}, "undoped_seebeck_coefficient_microvolt_per_K": {"300 K": 36, "600 K": 7, "900 K": 0}, "undoped_seebeck_coefficient_with_scattering_by_density_of_states_microvolt_per_K": {"300 K": 325, "600 K": 188, "900 K": 140}, "undoped_seebeck_coefficient_by_axis_microvolt_per_K": {"best conducting": {"300 K": 28, "600 K": 8, "900 K": -3}, "second": {"300 K": 48, "600 K": 11, "900 K": 10}, "third": {"300 K": 30, "600 K": 0, "900 K": -9}}, "undoped_conductivity_over_relaxation_time_1e18_per_ohm_m_s": {"300 K": 0.021, "600 K": 0.56, "900 K": 2.1}, "undoped_conductivity_over_relaxation_time_by_axis_1e18_per_ohm_m_s": {"best conducting": {"300 K": 0.022, "600 K": 0.59, "900 K": 2.2}, "second": {"300 K": 0.022, "600 K": 0.58, "900 K": 2.2}, "third": {"300 K": 0.018, "600 K": 0.51, "900 K": 1.9}}, "undoped_carriers_of_each_sign_per_cm3": {"300 K": 1.1e+17, "600 K": 3.2e+18, "900 K": 1.3e+19}, "fermi_level_below_the_valence_band_top_eV": {"300 K": [-0.03, 0.04, 0.21, null], "600 K": [-0.06, 0.0, 0.19, null], "900 K": [-0.05, -0.02, 0.17, null]}, "conductivity_mass_in_electron_masses": {"300 K": [0.25, 0.26, 0.3, null], "600 K": [0.27, 0.28, 0.31, null], "900 K": [0.3, 0.3, 0.33, null]}, "seebeck_mass_in_electron_masses": {"300 K": [0.34, 0.36, 0.39, null], "600 K": [0.37, 0.38, 0.4, null], "900 K": [0.39, 0.39, 0.41, null]}, "highest_power_factor_over_relaxation_time_1e10_W_per_m_K2_s": {"300 K": 3.6, "600 K": 9.8, "900 K": 17}, "doping_at_that_power_factor_per_cm3": {"300 K": 2e+19, "600 K": 6e+19, "900 K": 1e+20}, "seebeck_coefficient_at_that_power_factor_microvolt_per_K": {"300 K": 123, "600 K": 130, "900 K": 118}, "gap_of_these_bands_eV": 0.22}, "structure": {"cell": {"a": 7.126, "b": 12.337, "c": 7.16, "beta": 109.52}, "sites": [["Sc", "2a", 0, 0, 0], ["Sc", "2d", 0, 0.5, 0.5], ["Sc", "4g", 0, 0.3355, 0], ["Te", "4i", 0.2483, 0, 0.7453], ["Te", "8j", 0.2491, 0.3336, 0.7496]], "relaxed_in": "r²SCAN+rVV10", "starting_structure": "a calculated one from the Alexandria database"}, "ground_state": {"method": "r²SCAN+rVV10", "program": "dft", "energy_above_hull_meV_per_atom": 0, "magnetic_order": "none"}, "notes_on_the_results": {"notes": ["The bands are r²SCAN's, corrected by a fit to HSE06's own levels at 38 k-points. Near the edges the fit misses a point that is left out of it by about 2 meV, on average.", "The bands have a gap of 0.22 eV, against an overlap of 0.07 eV in r²SCAN with spin–orbit coupling. HSE06 was made self-consistent on a thin k-mesh, which can widen a narrow gap by about 0.05 eV.", "Within 0.3 eV of their top, the valence bands have maxima at Γ (one valley) and at Γ (one valley, 0.03 eV lower).", "The undoped crystal's own electrons and holes change the coefficient by 10 μV/K or more up to 10¹⁸ per cm³ at 300 K, up to 10¹⁹ at 600 K and up to 10¹⁹ at 900 K, and the second set's often at heavier doping and lower temperature too. Those values hang on the gap, and on giving electrons and holes the same relaxation time.", "A null Seebeck coefficient at one doping is where the Fermi level would lie over 0.5 eV beyond the gap, which wasn't calculated.", "The remaining notes are on the crystal's structure and ground state.", "In r²SCAN+rVV10, a gap as narrow as this crystal's is often half the real one, or less.", "Spin–orbit coupling takes the ground state's density of states at the Fermi level from 0.00 to 0.02 per eV per atom."]}, "run_times": {"this_property": ["r²SCAN single point, 2 runs (10 atoms): 9 s (32 k-points) and 17 s (135 k-points) on 4 vCPUs (AMD EPYC).", "r²SCAN single point with band energies (10 atoms, 84 k-points, bands at 151 k-points): 14 s on 16 vCPUs (AMD EPYC).", "r²SCAN single point with band energies (10 atoms, 84 k-points, bands at 18 k-points): 16 s on 4 vCPUs (AMD EPYC).", "r²SCAN+SOC single point with band energies, 8 runs (10 atoms, 4×4×4 k-mesh): from 13 s (bands at 8 k-points) to 42 s (bands at 88 k-points) on 16 vCPUs (AMD EPYC), summing to 4.2 min.", "Gaussian-process model of a hybrid's correction to the bands, 3 runs: 1 s each on 4 vCPUs (Intel Xeon), summing to 3 s.", "HSE06+SOC single point with band energies, 3 runs (10 atoms, 18 k-points, light settings): from 89 s to 1.9 min (both of those: bands at 9 k-points) on 16 vCPUs (AMD EPYC), summing to 5.2 min.", "BoltzTraP2, band interpolation and Boltzmann transport (10 atoms, 6 bands, 344 irreducible k-points): 13 s on 4 vCPUs (Intel Xeon).", "BoltzTraP2, band interpolation and search for valleys (10 atoms, 6 bands, 344 irreducible k-points): 11 s on 4 vCPUs (Intel Xeon).", "Together these used 2.6 vCPU-hours."]}}